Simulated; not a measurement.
{"formula": "LaRhCuAl2", "space_group": "P4/nmm", "property": "electric field gradients and quadrupole couplings", "method": {"name": "r²SCAN", "program": "dft", "known_error": "In our tests on 74 crystals, 83 quadrupole couplings of various elements lay typically 10% from the measured ones, and within 25% four times in five, though small ones can be far off."}, "notes": ["The gradients are for atoms at rest. Vzz is the tensor's principal value of largest size. A coupling is the size of eQVzz/h, for the isotope's tabulated quadrupole moment Q (Stone, IAEA, INDC(NDS)-0833, 2021). A site's number counts its element's sites in the structure's order.", "At La, Rh, Al1 and Al2, a coarser mesh of k-points may change the gradient by up to a quarter, or by 0.04 × 10²¹ V/m² where it is small."], "caution": "Some of these results are doubtful; see the notes after them.", "structure": {"origin_choice": 2, "cell": {"a": 4.318, "c": 10.019}, "sites": [["La", "2c", 0.25, 0.25, 0.2446], ["Rh", "2a", 0.75, 0.25, 0], ["Cu", "2c", 0.25, 0.25, 0.63], ["Al", "2b", 0.75, 0.25, 0.5], ["Al", "2c", 0.25, 0.25, 0.8821]], "relaxed_in": "r²SCAN", "starting_structure": "a calculated one from the Open Quantum Materials Database"}, "values": {"sites": {"La": {"Vzz_1e21_V_per_m2": -1.81, "asymmetry": 0.0, "isotope": "139La", "quadrupole_coupling_size_MHz": 9.0, "highest_NQR_line_MHz": 1.93}, "Rh": {"Vzz_1e21_V_per_m2": 9.07, "asymmetry": 0.0}, "Cu": {"Vzz_1e21_V_per_m2": 0.6, "asymmetry": 0.0, "Vzz_axis": "along c (towards a neighbouring Al)", "isotope": "63Cu", "quadrupole_coupling_size_MHz": 3.17, "highest_NQR_line_MHz": 1.59}, "Al1": {"Vzz_1e21_V_per_m2": -0.84, "asymmetry": 0.0, "isotope": "27Al", "quadrupole_coupling_size_MHz": 2.99, "highest_NQR_line_MHz": 0.896}, "Al2": {"Vzz_1e21_V_per_m2": -0.48, "asymmetry": 0.0, "isotope": "27Al", "quadrupole_coupling_size_MHz": 1.68, "highest_NQR_line_MHz": 0.505}}}, "ground_state": {"method": "r²SCAN", "program": "dft", "energy_above_hull_meV_per_atom": 29, "magnetic_order": "none"}, "notes_on_the_results": {"notes": ["At Cu, a coarser mesh of k-points changes the gradient by 23%.", "By Löwdin's projections, Cu's d orbitals hold 9.69 electrons, and dxy + dx²−y² − (dxz + dyz)/2 − dz² is 0.00, with z along the axis of Vzz. These counts move charge from anions to cations, so they compare only between sites with like neighbours, and to about 0.03 electron. A positive imbalance makes Vzz more positive, but uneven p orbitals, which aren't counted, often outweigh it."]}, "run_times": {"this_property": ["r²SCAN single point with electric field gradients (10 atoms, 2,250 k-points): 13 s on 16 vCPUs (AMD EPYC).", "r²SCAN single point with electric field gradients (10 atoms, 968 k-points): 23 s on 4 vCPUs (AMD EPYC).", "r²SCAN single point (10 atoms, 486 k-points): 20 s on 4 vCPUs (AMD EPYC).", "Together these used 6.3 vCPU-minutes."]}}